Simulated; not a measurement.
{"formula": "MgRhAl4", "space_group": "Pmma", "property": "electric field gradients and quadrupole couplings", "method": {"name": "r²SCAN", "program": "dft", "known_error": "In our tests on 74 crystals, 83 quadrupole couplings of various elements lay typically 10% from the measured ones, and within 25% four times in five, though small ones can be far off."}, "notes": ["The gradients are for atoms at rest. Vzz is the tensor's principal value of largest size. A coupling is the size of eQVzz/h, for the isotope's tabulated quadrupole moment Q (Stone, IAEA, INDC(NDS)-0833, 2021). A site's number counts its element's sites in the structure's order."], "caution": "Some of these results are doubtful; see the notes after them.", "values": {"sites": {"Mg": {"Vzz_1e21_V_per_m2": -1.75, "asymmetry": 0.45, "isotope": "25Mg", "quadrupole_coupling_size_MHz": 8.4, "highest_NQR_line_MHz": 2.43}, "Rh": {"Vzz_1e21_V_per_m2": 2.31, "asymmetry": 0.51}, "Al1": {"Vzz_1e21_V_per_m2": -5.2, "asymmetry": 0.41, "Vzz_axis": "towards a neighbouring Rh", "isotope": "27Al", "quadrupole_coupling_size_MHz": 18.4, "highest_NQR_line_MHz": 5.36}, "Al2": {"Vzz_1e21_V_per_m2": 0.71, "asymmetry": 0.62, "Vzz_axis": "along a", "isotope": "27Al", "quadrupole_coupling_size_MHz": 2.53, "highest_NQR_line_MHz": 0.714}, "Al3": {"Vzz_1e21_V_per_m2": 1.45, "asymmetry": 0.04, "Vzz_axis": "at 76° to its shortest bond (to Rh)", "isotope": "27Al", "quadrupole_coupling_size_MHz": 5.15, "highest_NQR_line_MHz": 1.54}}}, "structure": {"cell": {"a": 7.987, "b": 3.906, "c": 6.587}, "sites": [["Mg", "2e", 0.25, 0, 0.3987], ["Rh", "2e", 0.25, 0, 0.7987], ["Al", "2a", 0, 0, 0], ["Al", "2f", 0.25, 0.5, 0.0587], ["Al", "4j", 0.0598, 0.5, 0.6921]], "relaxed_in": "r²SCAN", "starting_structure": "a calculated one from the Alexandria database"}, "ground_state": {"method": "r²SCAN", "program": "dft", "energy_above_hull_meV_per_atom": 17, "magnetic_order": "none"}, "notes_on_the_results": {"notes": ["By Löwdin's projections, Al1's p orbital along the axis of Vzz holds 0.85 electrons, and the two across it 0.68 each on average; Al2's p orbital along the axis of Vzz holds 0.73 electrons, and the two across it 0.83 each on average; Al3's p orbital along the axis of Vzz holds 0.77 electrons, and the two across it 0.81 each on average. These counts move charge from anions to cations, so they compare only between sites with like neighbours, and to about 0.03 electron. In our tests an imbalance of under 0.2 electron followed the gradient poorly.", "At Mg and Rh, a coarser mesh of k-points may change the gradient by up to a quarter, or by 0.04 × 10²¹ V/m² where it is small."]}, "run_times": {"this_property": ["r²SCAN single point with electric field gradients (12 atoms, 924 k-points): 14 s on 16 vCPUs (Intel Xeon).", "r²SCAN single point with electric field gradients (12 atoms, 420 k-points): 14 s on 4 vCPUs (Intel Xeon).", "r²SCAN single point (12 atoms, 420 k-points): 33 s on 4 vCPUs (Intel Xeon).", "Together these used 6.9 vCPU-minutes."]}}